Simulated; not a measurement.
{"formula": "BaCO3", "space_group": "C2/c", "property": "lattice thermal conductivity", "of": {"temperature_K": 300}, "method": {"name": "the phonons' Boltzmann equation with three-phonon, four-phonon and isotope scattering, and wave-like tunnelling between branches, on forces from r²SCAN", "program": "The DFT code, phono3py 4.13 and FourPhonon 1.3, with our own scripts for the force constants", "known_error": "In our tests near 300 K, some in PBEsol, crystals that were too anharmonic for this method or had imaginary modes came out at 0.3 to 4 times the measured value."}, "notes": ["The crystal is taken as perfectly ordered, and any mixing of its elements on one kind of site, as in a solid solution, would usually lower the conductivity, and greatly if their masses differ widely.", "An element's sites are numbered in the order in which the structure lists them.", "Wavevectors q are in the reciprocal axes of the conventional cell. After ≡ comes the shortest equivalent one.", "The remaining notes are on the crystal's structure and ground state.", "The gap in r²SCAN is typically 20 to 30% too narrow, by our tests."], "caution": "Some of these results are doubtful; see the notes after them.", "structure": {"cell": {"a": 9.045, "b": 10.415, "c": 7.331, "beta": 112.7}, "sites": [["Ba", "4e", 0, 0.1019, 0.25], ["Ba", "4e", 0, 0.644, 0.25], ["C", "8f", 0.2474, 0.3788, 0.2074], ["O", "8f", 0.1159, 0.1246, 0.6453], ["O", "8f", 0.1697, 0.274, 0.1436], ["O", "8f", 0.1925, 0.4862, 0.1197]], "relaxed_in": "r²SCAN", "starting_structure": "a calculated one from the Alexandria database"}, "values": {"conductivity_W_per_m_K": null}, "ground_state": {"method": "r²SCAN", "program": "dft", "energy_above_hull_meV_per_atom": 28, "magnetic_order": "none"}, "notes_on_the_results": {"notes": ["The conductivity isn't settled, since the calculation gives its phonons a mean width of 21.9% of their frequencies, counting none as over 100%, which is too wide for the method, whose limit is 8%. That width may be the method's error, since the crystal has stiff bonds, with phonons up to 1530 cm⁻¹, and where such bonds swing, as in a molecular ion, this method can overstate four-phonon scattering. Without four-phonon scattering, whose calculated rates are unsure once they are so high, the mean width would be 6.5%. The fitted force constants give no imaginary phonon.", "The solution itself came to 0.68 W/(m K), as a mean over directions. That and the figures below may be far off, and count as no values. In our tests, crystals that were too anharmonic mostly came out at 0.4 to 0.9 times their measured conductivities, but CuI at 4 times. The force constants were fitted to the forces in 70 randomly displaced supercells, with Born charges found by perturbation theory with r²SCAN.", "By direction, the solution came to 0.61 W/(m K) along a, 0.74 along b and 0.60 along c, and its principal values are 0.54, 0.74 and 0.76. The lowest lies 33° from c.", "The heat capacity is 1.73 MJ/(m³ K). In displacements as large as classical thermal motion's, the cubic forces are 14% of the harmonic ones. The strongest bonds set that figure, which says little of a loosely held atom. Over all the modes, most of which carry little heat, the phonons' widths are on average 21.9% of their frequencies, and would be 6.5% without four-phonon scattering. Four-phonon collisions make 50% of the scattering of those that carry the heat.", "Half of the heat is carried by phonons below 32 cm⁻¹, and nine tenths below 108, in a spectrum that reaches 1530 and whose widest gap runs from 266 to 685. Half is carried by free paths of over 9.2 nm, in modes that hold 0.33% of the heat capacity. Half is carried by phonons that are faster than 2.3 km/s, and half by those that live longer than 3.0 ps. These medians follow whichever modes still carry the heat, so more scattering can raise them.", "By frequency, in steps of 20 cm⁻¹ from zero, the shares of the heat are 17, 50, 12, 6, 4, 3, 1, 1, 1 and 1%, with 4% above 200. By branch, counted from the lowest at each wavevector, the first 6 carry 21, 33, 25, 1, 2 and 1%, and the other 54 together 17%.", "These are the 8 modes with the largest shares of the heat on this mesh of 350 wavevectors, each with its number of equivalent wavevectors, its frequency, speed and lifetime, and their joint share: branch 3 at q = (0, 1/5, 0), ×2, 28 cm⁻¹, 4.3 km/s, 9.7 ps, 7.2%; branch 2 at q = (1/5, 1/5, 0), ×4, 28 cm⁻¹, 3.0 km/s, 6.4 ps, 4.6%; branch 2 at q = (0, 0, 1/7), ×2, 14 cm⁻¹, 2.0 km/s, 23 ps, 4.2%; branch 2 at q = (0, 1/5, 1/7), ×4, 27 cm⁻¹, 2.8 km/s, 6.7 ps, 3.9%; branch 3 at q = (1/5, 0, −1/7), ×2, 32 cm⁻¹, 3.7 km/s, 5.5 ps, 3.6%; branch 3 at q = (0, 0, 1/7), ×2, 36 cm⁻¹, 5.1 km/s, 3.0 ps, 3.3%; branch 3 at q = (1/5, 0, 0), ×2, 37 cm⁻¹, 4.7 km/s, 2.9 ps, 3.1%; branch 3 at q = (0, 1/5, 1/7), ×4, 41 cm⁻¹, 4.2 km/s, 2.2 ps, 2.9%. The modes nearest Γ also stand for the longer waves that the mesh misses, so their shares, and those of the lowest frequencies, depend on the mesh. The four-phonon rates are sampled at random, so the lifetime and share of a mode that is scattered mostly that way can be far off.", "It would be 62% higher without four-phonon scattering, the same with one isotope of each element, and the same by relaxation times. Tunnelling between modes gives 55% of it, or 0.37 W/(m K), which is left out of the shares of the heat above. Our own correction for the longest sound waves, which phono3py's mesh samples poorly, gives 10% of the conductivity. In grains of 100 nm, whose walls scatter every phonon, it is 0.64 W/(m K), or 94% as much. That includes 0.37 W/(m K) of tunnelling, which was calculated again with the walls' scattering added to the modes' widths. Of the heat in those grains, tunnelling aside, half is carried below 35 cm⁻¹ and nine tenths below 116, and the lowest three branches carry 75%. With tunnelling, the conductivity within such a grain is 0.58 W/(m K) along a, 0.69 along b and 0.56 along c. Tunnelling isn't calculated again for the mean values without four-phonon scattering and with one isotope of each element, but is held at 0.37 W/(m K).", "By the fitted force constants, the lowest optical mode at Γ is 59 cm⁻¹, moving the atoms mostly along a, with 89% of its kinetic energy on Ba (52% on Ba2 and 37% on Ba1); and the lowest mode of the waves that double the cell, at the zone-boundary point q = (1, 0, 0) ≡ (0, 1, 0), is 29 cm⁻¹, with 63% of its kinetic energy on O (54% on O2) and 32% on Ba (18% on Ba1 and 14% on Ba2). Under 40 cm⁻¹ the fit can be off by tens of cm⁻¹, and can hide a weak instability. A mode can be low because its atoms are heavy, so these shares needn't show which atom is held most loosely.", "At 300 K its phonons are strongly damped. Heat then also shifts their frequencies, which is left out, and can change the value by a third or more. The widths and the four-phonon share may be too high, and the conductivity too low, since the crystal has stiff bonds, with phonons up to 1530 cm⁻¹, and where such bonds swing, as in a molecular ion, this method can overstate four-phonon scattering.", "A separate calculation of its harmonic spectrum, by frozen waves, found no imaginary mode at its own wavevectors.", "The remaining notes are on the crystal's structure and ground state.", "The crystal lies 28 meV per atom above another structure of this formula, a measured one (COD 9013804) in space group Pnma."]}, "run_times": {"this_property": ["Drawing of randomly displaced supercells: 2 s on 4 vCPUs (AMD EPYC).", "r²SCAN single point, 62 runs: from 5 s (80 atoms, 4 k-points) to 30 s (100 atoms, 6 k-points) on 16 vCPUs, summing to 15 min.", "r²SCAN single point, 12 runs (60 atoms, 4 k-points): 18 to 26 s each on 4 vCPUs (Intel Xeon), summing to 4.6 min.", "r²SCAN DFPT permittivity and Born charges with their ground state (20 atoms, 36 k-points, further k-points of its own for the field's response): 9 s on 16 vCPUs (AMD EPYC).", "phono3py and FourPhonon, phonon Boltzmann transport with three-phonon scattering and randomly sampled four-phonon processes, after a fit of force constants to given forces (20 atoms, 350 three-phonon q-points): 7.8 min on 16 vCPUs (AMD EPYC).", "Together these used 6.4 vCPU-hours."]}}